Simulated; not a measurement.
{"formula": "LaCuZn4", "space_group": "P-6m2", "property": "optical response and colour of a metal", "method": {"name": "r²SCAN", "program": "dft", "known_error": "In our tests on 21 metals, its reflectance near 633 nm missed the measured one by 4 percentage points in the median, but by 19 to 28 in copper, TiN and AuAl₂, and in an earlier test by 38 in VN."}, "notes": ["The spectrum is that of independent particles, without local fields or spin–orbit coupling. The free electrons' damping isn't calculated, but taken as 0.1 eV. The transitions between bands are smeared by 0.1 eV, and their lifetimes, which would smooth peaks and dips, are left out.", "A reflectance is a flat surface's at normal incidence, and the colour is that of its mirror reflection in daylight. They and ε are means over polarisations. The film is free-standing and has that mean ε, and the sunlight is AM1.5G. The sphere is far smaller than the wavelength, and a value for a range is a mean over photon energy. The dip is the lowest clear local minimum from 390 to 750 nm, and its place is only rough.", "r²SCAN misplaces the f levels of La, so the transitions from or to them are unreliable.", "The lowest plasmon is taken as the first energy at which ε₁ rises through zero with an ε₂ under 2, or under 5 if that zero is sharp. The strongest peak of energy loss can lie far higher. Over 8 eV ε₁ often grazes zero, so the plasmon can be many eV wide, and another zero could have counted. Its energy hasn't been tested against measurement."], "values": {"unscreened_plasma_energy_of_free_electrons_eV": 4.76, "least_unscreened_plasma_energy_over_polarisations_eV": 4.49, "polarisation_of_plasmon_and_onset": "along c", "lowest_plasmon_eV": 12.14, "interband_onset_eV": null, "reflectance_percent": {"450 nm": 63, "550 nm": 58, "633 nm": 56, "650 nm": 56}, "permittivity_at_633_nm": {"ε1": -1.4, "ε2": 22}, "dip_in_reflectance": {"wavelength_nm": 580, "reflectance_percent": 55}, "interband_ε2": {"0.5 eV": 70, "0.75 eV": 45, "1 eV": 33, "1.25 eV": 24, "1.5 eV": 21, "2 eV": 21, "3 eV": 9.5, "5 eV": 8.0}, "plasmonic_quality_−ε1/ε2_at_633_nm": 0.07, "colour_CIELAB": {"L*": 81, "a*": -3, "b*": -4, "C*": 5}, "sunlight_absorbed_by_an_opaque_piece_percent": 37, "daylight_through_a_10_nm_film_percent": 18, "width_of_hyperbolic_range_eV": 0.0, "absorption_of_a_small_sphere_in_water_um2_per_um3": {"400 to 700 nm": 16, "700 to 1350 nm": 5.6}, "mean_interband_ε2_from_800_to_2500_nm": 36}, "structure": {"cell": {"a": 5.333, "c": 4.22}, "sites": [["La", "1a", 0, 0, 0], ["Cu", "1c", "1/3", "2/3", 0], ["Zn", "1e", "2/3", "1/3", 0], ["Zn", "3k", 0.4975, 0.5025, 0.5]], "relaxed_in": "r²SCAN", "starting_structure": "a guess, made by putting other elements into another crystal's structure, and relaxing or resizing it with learned potentials"}, "ground_state": {"method": "r²SCAN", "program": "dft", "energy_above_hull_meV_per_atom": 0, "magnetic_order": "none"}, "notes_on_the_results": {"notes": ["The free electrons' plasma energy is 4.76 eV (4.5 across c and 5.3 along c). The plasmon is given for light polarised along c, where the crystal conducts best. That polarisation's ε₁ first rises through zero at 2.07 eV, but with an ε₂ of 17 that is too damped to count as a plasmon. The lowest zero that is sharp, or has little loss, is the plasmon at 12.14 eV.", "Up to 8 eV, the mean ε₂ of the transitions between bands has a local peak of 12 at 4.0 eV. For light polarised along c, the ε₂ of the transitions between bands is already over 1 at 0.3 eV, the lowest energy that is looked at, so no onset is given. A clear window, in which it stays under 1 just above the plasmon, is looked for only where the plasmon lies under 5 eV.", "At 633 nm, depending on the polarisation, it reflects 58% across c and 53% along c, a contrast of 4 points by the unrounded values.", "Between 0.5 and 5 eV, a small sphere of it in water absorbs with its most prominent peak at 3.22 eV, where its cross-section for each volume is 42 μm² per μm³ and ε is −3.2 + 6.4i for the polarisation that absorbs most. By 5 eV that cross-section has risen further, to 66. The sphere's plasmon needs ε₁ near −3.5 and a small ε₂.", "From 3.47 eV to 4.37 eV, ε₁ is negative for one polarisation and positive for another, and that is the widest of several such stretches. But to count as hyperbolic it has to be larger in size than ε₂ in both, and no such range is 0.05 eV wide. Within that stretch it comes nearest at 4.08 eV, where ε is −5.0 + 14i across c and 1.6 + 9.2i along c."]}, "run_times": {"this_property": ["r²SCAN single point with independent-particle optics (6 atoms, 640 k-points, 44 empty bands): 29 min on 4 vCPUs (AMD EPYC)."]}}